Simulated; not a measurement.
{"formula": "La2MnRh4As3", "space_group": "P-4m2", "property": "plasma frequency and Fermi velocity", "method": {"name": "r²SCAN", "program": "The DFT code and BoltzTraP2 26.3.1", "known_error": "In our tests on 28 metals, its plasma frequencies missed the measured ones by 13% in the median and were mostly too high, most of all in the magnets Fe and FeSn, at 1.7 and 2.6 times the measured."}, "notes": ["BoltzTraP2 interpolated the bands from 390 irreducible k-points. The sums over the Fermi surface are at 300 K, without spin–orbit coupling. The plasma frequency is Drude's, unscreened. All electrons are taken to have one mean free path λ, which isn't calculated. Correlations that make electrons heavier are left out.", "These are the figures of the magnetic order that is given, and can change much with that order.", "The remaining notes are on the crystal's structure and ground state.", "r²SCAN can give a metal moments that are too large, or that the real one lacks, and can choose the wrong order."], "values": {"plasma_frequency_eV": 1.83, "rms_fermi_velocity_1e5_m_per_s": 2.11, "resistivity_times_mean_free_path_1e-16_ohm_m2": 34.6, "lowest_plasma_frequency_eV": 1.18, "highest_plasma_frequency_eV": 2.08, "resistivity_times_mean_free_path_along_best_axis_1e-16_ohm_m2": 27.1, "resistivity_times_mean_free_path_along_worst_axis_1e-16_ohm_m2": 76.4}, "structure": {"cell": {"a": 4.231, "c": 10.294}, "sites": [["La", "2g", 0, 0.5, 0.2499], ["Mn", "1a", 0, 0, 0], ["Rh", "1c", 0.5, 0.5, 0.5], ["Rh", "1d", 0, 0, 0.5], ["Rh", "2g", 0, 0.5, 0.8724], ["As", "1b", 0.5, 0.5, 0], ["As", "2g", 0, 0.5, 0.635]], "relaxed_in": "r²SCAN", "starting_structure": "a calculated one from the Alexandria database"}, "ground_state": {"method": "r²SCAN", "program": "dft", "energy_above_hull_meV_per_atom": 31, "magnetic_order": "antiferromagnetic"}, "notes_on_the_results": {"notes": ["The plasma frequency is 2.08 eV in the ab plane and 1.18 along c, with a root mean square of 1.83. On their own k-mesh, these sums have 0.53 states per eV and atom at the Fermi level.", "The resistivity times λ is 27.1 × 10⁻¹⁶ Ω m² in the ab plane and 76.4 along c, with a harmonic mean of 34.6."]}, "run_times": {"this_property": ["r²SCAN single point with band energies, 8 runs (20 atoms, 288 k-points, spin-polarised): from 79 s (bands at 30 k-points) to 4.7 min (bands at 320 k-points) on 16 vCPUs (AMD EPYC), summing to 23 min.", "BoltzTraP2, band interpolation and Boltzmann transport, 4 runs (20 atoms): from 3 s (18 bands, 147 irreducible k-points) to 4 s (18 bands, 390 irreducible k-points) on 4 vCPUs (AMD EPYC), summing to 15 s.", "Together these used 6.3 vCPU-hours."]}}